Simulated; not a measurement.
{"formula": "BaLa2O4", "space_group": "Pnma", "property": "lattice thermal conductivity", "of": {"temperature_K": 600}, "method": {"name": "the phonons' Boltzmann equation with three-phonon, four-phonon and isotope scattering, and wave-like tunnelling between branches, on forces from r²SCAN", "program": "The DFT code, phono3py 4.13 and FourPhonon 1.3, with our own scripts for the force constants", "known_error": "In our tests near 300 K, some in PBEsol, crystals that were too anharmonic for this method or had imaginary modes came out at 0.3 to 4 times the measured value."}, "notes": ["The crystal is taken as perfectly ordered, and any mixing of its elements on one kind of site, as in a solid solution, would usually lower the conductivity, and greatly if their masses differ widely.", "Wavevectors q are in the reciprocal axes of the conventional cell.", "The remaining notes are on the crystal's structure and ground state.", "The gap in r²SCAN is typically 20 to 30% too narrow, by our tests."], "caution": "Some of these results are doubtful; see the notes after them.", "structure": {"cell": {"a": 10.715, "b": 3.703, "c": 12.652}, "sites": [["Ba", "4c", 0.2508, 0.25, 0.1456], ["La", "4c", 0.0733, 0.25, 0.8851], ["La", "4c", 0.0844, 0.25, 0.3886], ["O", "4c", 0.0685, 0.25, 0.5777], ["O", "4c", 0.2853, 0.25, 0.8219], ["O", "4c", 0.3726, 0.25, 0.5163], ["O", "4c", 0.4913, 0.25, 0.2837]], "relaxed_in": "r²SCAN", "starting_structure": "a calculated one from the Materials Project"}, "values": {"conductivity_W_per_m_K": null}, "ground_state": {"method": "r²SCAN", "program": "dft", "energy_above_hull_meV_per_atom": 0, "magnetic_order": "none"}, "notes_on_the_results": {"notes": ["The conductivity isn't settled, since at 600 K the calculated widths of its phonons are on average 13.4% of their frequencies, and we trust this perturbation theory only up to 8%. Without four-phonon scattering, whose calculated rates are unsure once they are so high, the mean width would be 8.1%. The fitted force constants give no imaginary phonon.", "The solution itself came to 1.15 W/(m K), as a mean over directions. That and the figures below may be far off, and count as no values. In our tests, crystals that were too anharmonic mostly came out at 0.4 to 0.9 times their measured conductivities, but CuI at 4 times. The force constants were fitted to the forces in 50 randomly displaced supercells, with Born charges found by perturbation theory with r²SCAN.", "By direction, the solution came to 1.00 W/(m K) along a, 1.50 along b and 0.94 along c.", "The heat capacity is 2.24 MJ/(m³ K). In displacements as large as classical thermal motion's, the cubic forces are 22% of the harmonic ones. The strongest bonds set that figure, which says little of a loosely held atom. Over all the modes, most of which carry little heat, the phonons' widths are on average 13.4% of their frequencies, and would be 8.1% without four-phonon scattering. Four-phonon collisions make 26% of the scattering of those that carry the heat.", "Half of the heat is carried by phonons below 45 cm⁻¹, and nine tenths below 183, in a spectrum that reaches 547. Half is carried by free paths of over 5.9 nm, in modes that hold 0.65% of the heat capacity. Half is carried by phonons that are faster than 2.2 km/s, and half by those that live longer than 2.6 ps. These medians follow whichever modes still carry the heat, so more scattering can raise them.", "By frequency, in steps of 50 cm⁻¹ from zero, the shares of the heat are 56, 23, 9, 4, 1, 2 and 2%, with 4% above 350. By branch, counted from the lowest at each wavevector, the first 6 carry 20, 23, 13, 2, 1 and 2%, and the other 78 together 38%.", "These are the 8 modes with the largest shares of the heat on this mesh of 195 wavevectors, each with its number of equivalent wavevectors, its frequency, speed and lifetime, and their joint share: branch 3 at q = (0, 1/13, 0), ×2, 38 cm⁻¹, 5.1 km/s, 7.9 ps, 5.0%; branch 2 at q = (1/5, 1/13, 1/3), ×8, 34 cm⁻¹, 2.4 km/s, 6.9 ps, 3.4%; branch 2 at q = (0, 1/13, 1/3), ×4, 30 cm⁻¹, 2.4 km/s, 11 ps, 3.2%; branch 3 at q = (1/5, 1/13, 0), ×4, 45 cm⁻¹, 4.5 km/s, 3.7 ps, 3.1%; branch 1 at q = (0, 0, 1/3), ×2, 23 cm⁻¹, 2.4 km/s, 15 ps, 3.0%; branch 3 at q = (1/5, 0, 0), ×2, 26 cm⁻¹, 4.3 km/s, 7.3 ps, 2.7%; branch 2 at q = (1/5, 0, 0), ×2, 15 cm⁻¹, 2.4 km/s, 21 ps, 2.6%; branch 1 at q = (1/5, 1/13, 0), ×4, 23 cm⁻¹, 2.6 km/s, 9.5 ps, 2.6%. The modes nearest Γ also stand for the longer waves that the mesh misses, so their shares, and those of the lowest frequencies, depend on the mesh. The four-phonon rates are sampled at random, so the lifetime and share of a mode that is scattered mostly that way can be far off.", "It would be 25% higher without four-phonon scattering, the same with one isotope of each element, and the same by relaxation times, which treat every collision as resisting the flow. Tunnelling between modes gives 48% of it, or 0.55 W/(m K), which is left out of the shares of the heat above. Tunnelling isn't calculated again for any figure in grains, with one isotope or without four-phonon scattering. Our own correction for the longest sound waves, which phono3py's mesh samples poorly, gives 8% of the conductivity. In grains of 100 nm, whose walls scatter every phonon, it is 1.07 W/(m K), or 93% as much.", "At 600 K its phonons are strongly damped. Heat then also shifts their frequencies, which is left out, and can change the value by a third or more.", "A separate calculation of its harmonic spectrum, by frozen waves, found no imaginary mode at its own wavevectors.", "The remaining notes are on the crystal's structure and ground state.", "Learned potentials relaxed some other structures of this formula and put them higher, and DFT didn't calculate them, so one may still be lower."]}, "run_times": {"this_property": ["Drawing of randomly displaced supercells: 2 s on 4 vCPUs (AMD EPYC).", "r²SCAN single point, 54 runs: from 16 s (140 atoms, 1 k-point) to 93 s (140 atoms, 4 k-points) on 16 vCPUs, summing to 32 min.", "r²SCAN DFPT permittivity and Born charges with their ground state (28 atoms, 20 k-points, 80-point k-mesh for the field's response in a reduced basis): 3.1 min on 16 vCPUs (AMD EPYC).", "phono3py and FourPhonon, phonon Boltzmann transport with three-phonon scattering and randomly sampled four-phonon processes, after a fit of force constants to given forces (28 atoms, 195 three-phonon q-points): 7.1 min on 16 vCPUs (AMD EPYC).", "Together these used 11 vCPU-hours."]}}